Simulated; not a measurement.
{"formula": "Cs2KRuOF5", "space_group": "I4mm", "property": "electric field gradients and quadrupole couplings", "method": {"name": "r²SCAN", "program": "dft", "known_error": "In our tests on 74 crystals, none a known magnet or with a U, 83 quadrupole couplings lay typically 10% from the measured ones, but small ones can be far off, and in four salts with nearly degenerate d orbitals Fe's Mössbauer splittings were mostly 1.6 to 3 times too large."}, "notes": ["The gradients are for atoms at rest. Vzz is the tensor's principal value of largest size. A coupling is the size of eQVzz/h, for the isotope's tabulated quadrupole moment Q (Stone, IAEA, INDC(NDS)-0833, 2021). A site's number counts its element's sites in the structure's order.", "The gradients are those of the magnetic state, whose order, uneven filling of the orbitals or slight distortion can give a site a gradient or an asymmetry that the structure's symmetry forbids. Where it makes a site's atoms differ, the largest is given. An NQR line leaves out the hyperfine field of that order, which would split it.", "The remaining notes are on the crystal's structure and ground state.", "r²SCAN can choose the wrong magnetic order, or give one to a crystal that really has none."], "caution": "The crystal's structure or ground state is in some doubt; see the notes after the results.", "structure": {"cell": {"a": 6.453, "c": 9.023}, "sites": [["Cs", "4b", 0, 0.5, 0], ["K", "2a", 0, 0, 0.2486], ["Ru", "2a", 0, 0, 0.7605], ["O", "2a", 0, 0, 0.9569], ["F", "2a", 0, 0, 0.5328], ["F", "8c", 0.2196, 0.2196, 0.7487]], "relaxed_in": "r²SCAN", "starting_structure": "a calculated one from the Open Quantum Materials Database"}, "values": {"sites": {"Cs": {"Vzz_1e21_V_per_m2": -1.33, "asymmetry": 0.65, "isotope": "133Cs", "quadrupole_coupling_size_MHz": 0.11, "highest_NQR_line_MHz": 0.023}, "K": {"Vzz_1e21_V_per_m2": -0.4, "asymmetry": 0.01, "Vzz_axis": "along c (along its bonds to F and O)", "isotope": "39K", "quadrupole_coupling_size_MHz": 0.586, "highest_NQR_line_MHz": 0.293}, "Ru": {"Vzz_1e21_V_per_m2": 5.91, "asymmetry": 0.0, "isotope": "101Ru", "quadrupole_coupling_size_MHz": 65.8, "highest_NQR_line_MHz": 19.7}, "O": {"Vzz_1e21_V_per_m2": 4.56, "asymmetry": 0.0, "isotope": "17O", "quadrupole_coupling_size_MHz": 2.82, "highest_NQR_line_MHz": 0.846}, "F1": {"Vzz_1e21_V_per_m2": 6.63, "asymmetry": 0.0}, "F2": {"Vzz_1e21_V_per_m2": 12.0, "asymmetry": 0.13}}}, "ground_state": {"method": "r²SCAN", "program": "dft", "energy_above_hull_meV_per_atom": 0, "magnetic_order": "antiferromagnetic"}, "notes_on_the_results": {"notes": ["The remaining notes are on the crystal's structure and ground state.", "Without a U, the gap in r²SCAN of a compound with moments on an open d shell can be several times too narrow.", "The ground state leaves out spin–orbit coupling, which is strong on Ru, and can change or remove the moments, and with them the order and any gap."]}, "run_times": {"this_property": ["r²SCAN single point with electric field gradients (20 atoms, 96 k-points, spin-polarised): 49 s on 16 vCPUs (Intel Xeon)."]}}